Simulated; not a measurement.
{"formula": "Sb2Se3", "space_group": "Fdd2", "property": "dielectric response", "method": {"name": "r²SCAN perturbation theory for the field, and r²SCAN+rVV10 finite displacements for the vibrations, at 0 K", "program": "dft", "known_error": "In our tests against measurements, in r²SCAN, electronic permittivities of main-group and closed-shell compounds were typically 4% too high (65 crystals)."}, "notes": ["The indices and the reflectance, at normal incidence, hold well below the gap and above the vibrations, and the polarisability is by Clausius and Mossotti's relation. A single permittivity is a mean over directions, and the single index and the reflectance follow from the mean electronic permittivity. The principal indices are listed lowest first, and the birefringence is their spread.", "Tensors have x along a and y in the plane of a and b, and a Born tensor is that of the atom at its site's listed position, with a row for each direction of the field. An element's sites are numbered in the structure's order.", "The listed frequencies are harmonic, at Γ and transverse, with each degenerate set given once, and a negative one is imaginary. Stability away from Γ wasn't calculated.", "The remaining notes are on the crystal's structure and ground state.", "The ground state's two gaps alone don't show whether spin–orbit coupling has inverted the bands.", "With spin–orbit coupling a gap in r²SCAN+rVV10 is usually too narrow, unless the bands are inverted, so it needn't be nearer the real one than the gap without."], "caution": "Some of these results are doubtful; see the notes after them.", "values": {"static_permittivity": null, "electronic_permittivity": 24.5, "ionic_permittivity": null, "refractive_index": 4.95, "principal_refractive_indices": [3.398, 4.788, 6.248], "birefringence": 2.849, "reflectance_below_the_gap": 0.441, "electronic_polarisability_Å3_per_formula_unit": 30.1, "static_permittivity_tensor": null, "electronic_permittivity_tensor": [[22.9, 0, 0], [0, 39.0, 0], [0, 0, 11.5]], "born_charges_e": [{"site": "Sb", "mean": 5.36, "tensor": [[6.03, 2.48, 1.02], [3.03, 6.91, 1.77], [1.21, 1.58, 3.13]]}, {"site": "Se1", "mean": -4.54, "tensor": [[-5.15, -2.2, 0], [-2.69, -5.8, 0], [0, 0, -2.69]]}, {"site": "Se2", "mean": -3.08, "tensor": [[-3.45, 1.32, -1.45], [0.91, -4.01, 0.02], [-0.67, -0.16, -1.79]]}], "infrared_active_frequencies_cm-1": [-59, -31, 50, 62, 66, 67, 72, 86, 106, 110, 110, 121, 122, 127, 147, 155, 161, 181, 200, 208], "permittivity_that_each_adds": null, "other_optical_frequencies_cm-1": [63, 88, 101, 132, 138, 168, 203], "highest_polar_longitudinal_frequency_cm-1": 209}, "measured": ["Measured on Sb2Se3 (Sb2S3 type, Pnma): electronic permittivity 15.1 (single crystal, along c, 90 K, infrared reflectivity).", "Measured on Sb2Se3 (Sb2S3 type, Pnma): electronic permittivity 15.1 (single crystal, along c, 300 K, infrared reflectivity).", "Measured on Sb2Se3 (Pnma): electronic permittivity 13.7 (along a, 300 K, infrared reflectance).", "Measured on Sb2Se3 (orthorhombic Pbnm, Pnma): highest zone-centre phonon 213.3 cm⁻¹ (single crystal, Raman spectroscopy).", "Measured on Sb2Se3 (Pnma): refractive index 4.05 (at 1550 nm, crystalline state, ellipsometry).", "Measured on Sb2Se3 (amorphous): refractive index 3.66 (at 800 nm, ellipsometry)."], "structure": {"cell": {"a": 12.58, "b": 13.102, "c": 6.902}, "sites": [["Sb", "16b", 0.1213, 0.1967, 0], ["Se", "8a", 0, 0, 0.0743], ["Se", "16b", 0.0502, 0.1352, 0.6148]], "relaxed_in": "r²SCAN+rVV10", "starting_structure": "a calculated one from the Alexandria database"}, "ground_state": {"method": "r²SCAN+rVV10", "program": "dft", "energy_above_hull_meV_per_atom": 107, "magnetic_order": "none"}, "notes_on_the_results": {"notes": ["The least direct gap is only 0.30 eV in r²SCAN+rVV10, whose gaps are usually too narrow, so the electronic permittivity and the figures that grow with it may be too large. In our tests r²SCAN's ε∞ was 7% above measurement in GaAs, but 29% in Cu₂O, whose band edge has d states.", "The static permittivity is too unsure to count as a result. A vibration at Γ is imaginary, at 59i cm⁻¹, so in r²SCAN+rVV10 the crystal would distort, unless zero-point motion or heat holds it. The ions' response holds only at a minimum. Moving the atoms along the vibration at 59i cm⁻¹ would lower the space group to Cc. From the electrons and the real vibrations alone, the static permittivity would be 56.0 along a, 54.4 along b and 28.0 along c, with a mean of 46.1. That leaves out a polar vibration that came out imaginary or at zero, so a real crystal's value may be far higher for a field along that vibration's dipole.", "The lowest optical vibration's kinetic energy is 65% Sb and 35% Se, and the highest one's 50% Se and 50% Sb.", "By site, the lowest vibration's kinetic energy is 65% Sb and 26% Se1.", "Spin–orbit coupling may invert the bands, and these values, which leave it out, could then be far off.", "With so narrow a gap the electronic permittivity can be far off.", "The remaining notes are on the crystal's structure and ground state.", "The crystal lies 107 meV per atom above another structure of this formula, a measured one (COD 1537807) in space group Pnma, whose strongest bonds, judged by their lengths, form chains.", "In r²SCAN+rVV10, a gap as narrow as this crystal's is often half the real one, or less."]}, "run_times": {"this_property": ["r²SCAN+rVV10 finite-difference Γ-point phonons with their ground state (10 atoms, 160 k-points): 2.6 min on 16 vCPUs (AMD EPYC).", "r²SCAN DFPT permittivity and Born charges with their ground state (10 atoms, 160 k-points, 7×7×7 k-mesh for the density and further k-points of its own for the field's response): 84 s on 16 vCPUs (AMD EPYC).", "Together these used 63 vCPU-minutes."]}}